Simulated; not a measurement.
{"series": "A molecule breaks one of a surface atom's bonds (the proton's relay: none; the surface: Si(100)-(2×1), with one H on each dimer atom; the site: 1; the bond: to *SiH (a dimer bond); the atom's end groups: (OH); the atom's bonds to the solid: 3)", "what_changes": "the etchant", "about": "These values are gathered from the members' own records, and the series may have further members that aren't given here. A pair of members is compared in the methods that have both. The methods disagree on it if two put it in opposite orders, each by more than any stated margin, and it's otherwise too close to tell if one is within that margin. Signs are counted likewise. A percentage is null where the mean size is within the margin. Agreement between methods doesn't show that they're right.", "quantities": [{"quantity": "the barrier from the lowest earlier minimum on the surface to the saddle, in eV", "methods_and_checks": [{"for": ["HF", "H₂O"], "about": "Plane-wave PAW DFT on slabs in the DFT code, with no zero-point terms. A learned potential proposed the structures, r²SCAN+rVV10 converged them, and any other method is a single point on those. Where 17 saddles from the same search were set against experiments, mostly for small molecules on silicon and metals, r²SCAN+rVV10's energy from the gas was off by 0.38 eV on average (70% of their mean size), and too low in 16. Against seven measured activation energies of eliminations from silanes, halodisilanes and germanes in the gas, r²SCAN+rVV10 with zero-point terms was off by 0.18 eV on average (8%), and missed our mark on the changes between like reactions (0.28 eV off, or about 100% of their mean size). On those molecules ωB97M-V (7%) and CCSD(T) (5%) met our marks. The highest step of one atom's removal didn't predict the measured activation energies of eight whole etches of Si and SiO₂, and missed our mark. Three of those, all by halogens or their atoms, had a stage for which no path to a stable product was found, and the other five were off by 0.8 eV on average (about 80%). RPBE has no dispersion term, so can put a state that dispersion binds, as it does a large adsorbed molecule, far too high. The methods' agreement is therefore also counted without it. A value “on a cluster” is a hybrid's on the slab, corrected to the named method on a cluster that is cut from it, and so isn't independent of that hybrid's."}, {"for": ["H₂O₂"], "about": "Plane-wave PAW DFT on slabs in the DFT code, with no zero-point terms. A learned potential proposed the structures, r²SCAN+rVV10 converged them, and any other method is a single point on those. Where 17 saddles from the same search were set against experiments, mostly for small molecules on silicon and metals, r²SCAN+rVV10's energy from the gas was off by 0.38 eV on average (70% of their mean size), and too low in 16. Against seven measured activation energies of eliminations from silanes, halodisilanes and germanes in the gas, r²SCAN+rVV10 with zero-point terms was off by 0.18 eV on average (8%), and missed our mark on the changes between like reactions (0.28 eV off, or about 100% of their mean size). On those molecules ωB97M-V (7%) and CCSD(T) (5%) met our marks. The highest step of one atom's removal didn't predict the measured activation energies of eight whole etches of Si and SiO₂, and missed our mark. Three of those, all by halogens or their atoms, had a stage for which no path to a stable product was found, and the other five were off by 0.8 eV on average (about 80%). RPBE has no dispersion term, so can put a state that dispersion binds, as it does a large adsorbed molecule, far too high. The methods' agreement is therefore also counted without it."}], "members": [{"member": "HF", "note": "Its own record lists a doubt.", "r²SCAN+rVV10": 1.59, "CCSD(T) on a cluster": 1.89, "HSE06-D3(BJ)": 1.71, "rev-vdW-DF2": 1.5, "RPBE": 1.58, "ωB97M-V": 1.75}, {"member": "H₂O", "note": "Its own record lists a doubt.", "r²SCAN+rVV10": 1.39, "CCSD(T) on a cluster": 1.49, "HSE06-D3(BJ)": 1.39, "rev-vdW-DF2": 1.34, "RPBE": 1.56, "ωB97M-V": 1.38}, {"member": "H₂O₂", "note": "No path was found. A search for the etchant's first reaction there has a record of its own."}], "agreement": {"margin": 0.03, "all methods but CCSD(T) on a cluster and RPBE": {"on_each_member's_sign": {"agree": 2, "disagree": 0}, "on_each_pair's_order": {"agree": 1, "disagree": 0}}, "all methods": {"on_each_member's_sign": {"agree": 2, "disagree": 0}, "on_each_pair's_order": {"agree": 0, "disagree": 0, "too_close_to_tell": 1}}, "HSE06-D3(BJ) against r²SCAN+rVV10": {"on_each_member's_sign": {"agree": 2, "disagree": 0}, "on_each_pair's_order": {"agree": 1, "disagree": 0}, "mean_difference": 0.06, "mean_absolute_difference_as_percent_of_the_mean_size": 4.0, "mean_absolute_difference_in_changes_between_members_as_percent_of_their_mean_size": 60.0}, "rev-vdW-DF2 against r²SCAN+rVV10": {"on_each_member's_sign": {"agree": 2, "disagree": 0}, "on_each_pair's_order": {"agree": 1, "disagree": 0}, "mean_difference": -0.07, "mean_absolute_difference_as_percent_of_the_mean_size": 4.7, "mean_absolute_difference_in_changes_between_members_as_percent_of_their_mean_size": 20.0}, "ωB97M-V against r²SCAN+rVV10": {"on_each_member's_sign": {"agree": 2, "disagree": 0}, "on_each_pair's_order": {"agree": 1, "disagree": 0}, "mean_difference": 0.075, "mean_absolute_difference_as_percent_of_the_mean_size": 5.7, "mean_absolute_difference_in_changes_between_members_as_percent_of_their_mean_size": 85.0}, "CCSD(T) on a cluster against r²SCAN+rVV10": {"on_each_member's_sign": {"agree": 2, "disagree": 0}, "on_each_pair's_order": {"agree": 1, "disagree": 0}, "mean_difference": 0.2, "mean_absolute_difference_as_percent_of_the_mean_size": 13.4, "mean_absolute_difference_in_changes_between_members_as_percent_of_their_mean_size": 100.0}, "RPBE against r²SCAN+rVV10": {"on_each_member's_sign": {"agree": 2, "disagree": 0}, "on_each_pair's_order": {"agree": 0, "disagree": 0, "too_close_to_tell": 1}, "mean_difference": 0.08, "mean_absolute_difference_as_percent_of_the_mean_size": 6.0, "mean_absolute_difference_in_changes_between_members_as_percent_of_their_mean_size": 90.0}}}, {"quantity": "the largest rise on the whole way from the reactants to the products, any desorption included, in eV", "methods_and_checks": [{"for": ["HF", "H₂O"], "about": "Plane-wave PAW DFT on slabs in the DFT code, with no zero-point terms. A learned potential proposed the structures, r²SCAN+rVV10 converged them, and any other method is a single point on those. Where 17 saddles from the same search were set against experiments, mostly for small molecules on silicon and metals, r²SCAN+rVV10's energy from the gas was off by 0.38 eV on average (70% of their mean size), and too low in 16. Against seven measured activation energies of eliminations from silanes, halodisilanes and germanes in the gas, r²SCAN+rVV10 with zero-point terms was off by 0.18 eV on average (8%), and missed our mark on the changes between like reactions (0.28 eV off, or about 100% of their mean size). On those molecules ωB97M-V (7%) and CCSD(T) (5%) met our marks. The highest step of one atom's removal didn't predict the measured activation energies of eight whole etches of Si and SiO₂, and missed our mark. Three of those, all by halogens or their atoms, had a stage for which no path to a stable product was found, and the other five were off by 0.8 eV on average (about 80%). RPBE has no dispersion term, so can put a state that dispersion binds, as it does a large adsorbed molecule, far too high. The methods' agreement is therefore also counted without it. A value “on a cluster” is a hybrid's on the slab, corrected to the named method on a cluster that is cut from it, and so isn't independent of that hybrid's."}, {"for": ["H₂O₂"], "about": "Plane-wave PAW DFT on slabs in the DFT code, with no zero-point terms. A learned potential proposed the structures, r²SCAN+rVV10 converged them, and any other method is a single point on those. Where 17 saddles from the same search were set against experiments, mostly for small molecules on silicon and metals, r²SCAN+rVV10's energy from the gas was off by 0.38 eV on average (70% of their mean size), and too low in 16. Against seven measured activation energies of eliminations from silanes, halodisilanes and germanes in the gas, r²SCAN+rVV10 with zero-point terms was off by 0.18 eV on average (8%), and missed our mark on the changes between like reactions (0.28 eV off, or about 100% of their mean size). On those molecules ωB97M-V (7%) and CCSD(T) (5%) met our marks. The highest step of one atom's removal didn't predict the measured activation energies of eight whole etches of Si and SiO₂, and missed our mark. Three of those, all by halogens or their atoms, had a stage for which no path to a stable product was found, and the other five were off by 0.8 eV on average (about 80%). RPBE has no dispersion term, so can put a state that dispersion binds, as it does a large adsorbed molecule, far too high. The methods' agreement is therefore also counted without it."}], "members": [{"member": "HF", "note": "Its own record lists a doubt.", "r²SCAN+rVV10": 1.59, "CCSD(T) on a cluster": 1.89, "HSE06-D3(BJ)": 1.71, "rev-vdW-DF2": 1.5, "RPBE": 1.58, "ωB97M-V": 1.75}, {"member": "H₂O", "note": "Its own record lists a doubt.", "r²SCAN+rVV10": 1.39, "CCSD(T) on a cluster": 1.49, "HSE06-D3(BJ)": 1.39, "rev-vdW-DF2": 1.34, "RPBE": 1.56, "ωB97M-V": 1.38}, {"member": "H₂O₂", "note": "No path was found. A search for the etchant's first reaction there has a record of its own."}], "agreement": {"margin": 0.03, "all methods but CCSD(T) on a cluster and RPBE": {"on_each_member's_sign": {"agree": 2, "disagree": 0}, "on_each_pair's_order": {"agree": 1, "disagree": 0}}, "all methods": {"on_each_member's_sign": {"agree": 2, "disagree": 0}, "on_each_pair's_order": {"agree": 0, "disagree": 0, "too_close_to_tell": 1}}, "HSE06-D3(BJ) against r²SCAN+rVV10": {"on_each_member's_sign": {"agree": 2, "disagree": 0}, "on_each_pair's_order": {"agree": 1, "disagree": 0}, "mean_difference": 0.06, "mean_absolute_difference_as_percent_of_the_mean_size": 4.0, "mean_absolute_difference_in_changes_between_members_as_percent_of_their_mean_size": 60.0}, "rev-vdW-DF2 against r²SCAN+rVV10": {"on_each_member's_sign": {"agree": 2, "disagree": 0}, "on_each_pair's_order": {"agree": 1, "disagree": 0}, "mean_difference": -0.07, "mean_absolute_difference_as_percent_of_the_mean_size": 4.7, "mean_absolute_difference_in_changes_between_members_as_percent_of_their_mean_size": 20.0}, "ωB97M-V against r²SCAN+rVV10": {"on_each_member's_sign": {"agree": 2, "disagree": 0}, "on_each_pair's_order": {"agree": 1, "disagree": 0}, "mean_difference": 0.075, "mean_absolute_difference_as_percent_of_the_mean_size": 5.7, "mean_absolute_difference_in_changes_between_members_as_percent_of_their_mean_size": 85.0}, "CCSD(T) on a cluster against r²SCAN+rVV10": {"on_each_member's_sign": {"agree": 2, "disagree": 0}, "on_each_pair's_order": {"agree": 1, "disagree": 0}, "mean_difference": 0.2, "mean_absolute_difference_as_percent_of_the_mean_size": 13.4, "mean_absolute_difference_in_changes_between_members_as_percent_of_their_mean_size": 100.0}, "RPBE against r²SCAN+rVV10": {"on_each_member's_sign": {"agree": 2, "disagree": 0}, "on_each_pair's_order": {"agree": 0, "disagree": 0, "too_close_to_tell": 1}, "mean_difference": 0.08, "mean_absolute_difference_as_percent_of_the_mean_size": 6.0, "mean_absolute_difference_in_changes_between_members_as_percent_of_their_mean_size": 90.0}}}, {"quantity": "the saddle's energy from the gas, in eV", "methods_and_checks": [{"for": ["HF", "H₂O"], "about": "Plane-wave PAW DFT on slabs in the DFT code, with no zero-point terms. A learned potential proposed the structures, r²SCAN+rVV10 converged them, and any other method is a single point on those. Where 17 saddles from the same search were set against experiments, mostly for small molecules on silicon and metals, r²SCAN+rVV10's energy from the gas was off by 0.38 eV on average (70% of their mean size), and too low in 16. Against seven measured activation energies of eliminations from silanes, halodisilanes and germanes in the gas, r²SCAN+rVV10 with zero-point terms was off by 0.18 eV on average (8%), and missed our mark on the changes between like reactions (0.28 eV off, or about 100% of their mean size). On those molecules ωB97M-V (7%) and CCSD(T) (5%) met our marks. The highest step of one atom's removal didn't predict the measured activation energies of eight whole etches of Si and SiO₂, and missed our mark. Three of those, all by halogens or their atoms, had a stage for which no path to a stable product was found, and the other five were off by 0.8 eV on average (about 80%). RPBE has no dispersion term, so can put a state that dispersion binds, as it does a large adsorbed molecule, far too high. The methods' agreement is therefore also counted without it. A value “on a cluster” is a hybrid's on the slab, corrected to the named method on a cluster that is cut from it, and so isn't independent of that hybrid's."}, {"for": ["H₂O₂"], "about": "Plane-wave PAW DFT on slabs in the DFT code, with no zero-point terms. A learned potential proposed the structures, r²SCAN+rVV10 converged them, and any other method is a single point on those. Where 17 saddles from the same search were set against experiments, mostly for small molecules on silicon and metals, r²SCAN+rVV10's energy from the gas was off by 0.38 eV on average (70% of their mean size), and too low in 16. Against seven measured activation energies of eliminations from silanes, halodisilanes and germanes in the gas, r²SCAN+rVV10 with zero-point terms was off by 0.18 eV on average (8%), and missed our mark on the changes between like reactions (0.28 eV off, or about 100% of their mean size). On those molecules ωB97M-V (7%) and CCSD(T) (5%) met our marks. The highest step of one atom's removal didn't predict the measured activation energies of eight whole etches of Si and SiO₂, and missed our mark. Three of those, all by halogens or their atoms, had a stage for which no path to a stable product was found, and the other five were off by 0.8 eV on average (about 80%). RPBE has no dispersion term, so can put a state that dispersion binds, as it does a large adsorbed molecule, far too high. The methods' agreement is therefore also counted without it."}], "members": [{"member": "HF", "note": "Its own record lists a doubt.", "r²SCAN+rVV10": 1.05, "CCSD(T) on a cluster": 1.4, "HSE06-D3(BJ)": 1.22, "rev-vdW-DF2": 1.0, "RPBE": 1.39, "ωB97M-V": 1.23}, {"member": "H₂O", "note": "Its own record lists a doubt.", "r²SCAN+rVV10": 0.89, "CCSD(T) on a cluster": 1.04, "HSE06-D3(BJ)": 0.92, "rev-vdW-DF2": 0.88, "RPBE": 1.42, "ωB97M-V": 0.92}, {"member": "H₂O₂", "note": "No path was found. A search for the etchant's first reaction there has a record of its own."}], "agreement": {"margin": 0.03, "all methods but CCSD(T) on a cluster and RPBE": {"on_each_member's_sign": {"agree": 2, "disagree": 0}, "on_each_pair's_order": {"agree": 1, "disagree": 0}}, "all methods": {"on_each_member's_sign": {"agree": 2, "disagree": 0}, "on_each_pair's_order": {"agree": 0, "disagree": 0, "too_close_to_tell": 1}}, "HSE06-D3(BJ) against r²SCAN+rVV10": {"on_each_member's_sign": {"agree": 2, "disagree": 0}, "on_each_pair's_order": {"agree": 1, "disagree": 0}, "mean_difference": 0.1, "mean_absolute_difference_as_percent_of_the_mean_size": 10.3, "mean_absolute_difference_in_changes_between_members_as_percent_of_their_mean_size": 87.5}, "rev-vdW-DF2 against r²SCAN+rVV10": {"on_each_member's_sign": {"agree": 2, "disagree": 0}, "on_each_pair's_order": {"agree": 1, "disagree": 0}, "mean_difference": -0.03, "mean_absolute_difference_as_percent_of_the_mean_size": 3.1, "mean_absolute_difference_in_changes_between_members_as_percent_of_their_mean_size": 25.0}, "ωB97M-V against r²SCAN+rVV10": {"on_each_member's_sign": {"agree": 2, "disagree": 0}, "on_each_pair's_order": {"agree": 1, "disagree": 0}, "mean_difference": 0.105, "mean_absolute_difference_as_percent_of_the_mean_size": 10.8, "mean_absolute_difference_in_changes_between_members_as_percent_of_their_mean_size": 93.7}, "CCSD(T) on a cluster against r²SCAN+rVV10": {"on_each_member's_sign": {"agree": 2, "disagree": 0}, "on_each_pair's_order": {"agree": 1, "disagree": 0}, "mean_difference": 0.25, "mean_absolute_difference_as_percent_of_the_mean_size": 25.8, "mean_absolute_difference_in_changes_between_members_as_percent_of_their_mean_size": 125.0}, "RPBE against r²SCAN+rVV10": {"on_each_member's_sign": {"agree": 2, "disagree": 0}, "on_each_pair's_order": {"agree": 0, "disagree": 0, "too_close_to_tell": 1}, "mean_difference": 0.435, "mean_absolute_difference_as_percent_of_the_mean_size": 44.8, "mean_absolute_difference_in_changes_between_members_as_percent_of_their_mean_size": 118.8}}}, {"quantity": "the adsorption energy, in eV", "methods_and_checks": [{"for": ["HF", "H₂O"], "about": "Plane-wave PAW DFT on slabs in the DFT code, with no zero-point terms. A learned potential proposed the structures, r²SCAN+rVV10 converged them, and any other method is a single point on those. Where 17 saddles from the same search were set against experiments, mostly for small molecules on silicon and metals, r²SCAN+rVV10's energy from the gas was off by 0.38 eV on average (70% of their mean size), and too low in 16. Against seven measured activation energies of eliminations from silanes, halodisilanes and germanes in the gas, r²SCAN+rVV10 with zero-point terms was off by 0.18 eV on average (8%), and missed our mark on the changes between like reactions (0.28 eV off, or about 100% of their mean size). On those molecules ωB97M-V (7%) and CCSD(T) (5%) met our marks. The highest step of one atom's removal didn't predict the measured activation energies of eight whole etches of Si and SiO₂, and missed our mark. Three of those, all by halogens or their atoms, had a stage for which no path to a stable product was found, and the other five were off by 0.8 eV on average (about 80%). RPBE has no dispersion term, so can put a state that dispersion binds, as it does a large adsorbed molecule, far too high. The methods' agreement is therefore also counted without it. A value “on a cluster” is a hybrid's on the slab, corrected to the named method on a cluster that is cut from it, and so isn't independent of that hybrid's."}, {"for": ["H₂O₂"], "about": "Plane-wave PAW DFT on slabs in the DFT code, with no zero-point terms. A learned potential proposed the structures, r²SCAN+rVV10 converged them, and any other method is a single point on those. Where 17 saddles from the same search were set against experiments, mostly for small molecules on silicon and metals, r²SCAN+rVV10's energy from the gas was off by 0.38 eV on average (70% of their mean size), and too low in 16. Against seven measured activation energies of eliminations from silanes, halodisilanes and germanes in the gas, r²SCAN+rVV10 with zero-point terms was off by 0.18 eV on average (8%), and missed our mark on the changes between like reactions (0.28 eV off, or about 100% of their mean size). On those molecules ωB97M-V (7%) and CCSD(T) (5%) met our marks. The highest step of one atom's removal didn't predict the measured activation energies of eight whole etches of Si and SiO₂, and missed our mark. Three of those, all by halogens or their atoms, had a stage for which no path to a stable product was found, and the other five were off by 0.8 eV on average (about 80%). RPBE has no dispersion term, so can put a state that dispersion binds, as it does a large adsorbed molecule, far too high. The methods' agreement is therefore also counted without it."}], "members": [{"member": "HF", "note": "Its own record lists a doubt.", "r²SCAN+rVV10": -0.54, "CCSD(T) on a cluster": -0.5, "HSE06-D3(BJ)": -0.48, "rev-vdW-DF2": -0.5, "RPBE": -0.19, "ωB97M-V": -0.52}, {"member": "H₂O", "note": "Its own record lists a doubt.", "r²SCAN+rVV10": -0.5, "CCSD(T) on a cluster": -0.45, "HSE06-D3(BJ)": -0.48, "rev-vdW-DF2": -0.45, "RPBE": -0.13, "ωB97M-V": -0.46}, {"member": "H₂O₂", "note": "Its own record lists a doubt. A search for the etchant's first reaction there has a record of its own.", "r²SCAN+rVV10": -0.5, "HSE06-D3(BJ)": -0.45, "rev-vdW-DF2": -0.46, "RPBE": -0.03, "ωB97M-V": -0.46}], "agreement": {"margin": 0.03, "all methods but CCSD(T) on a cluster and RPBE": {"on_each_member's_sign": {"agree": 3, "disagree": 0}, "on_each_pair's_order": {"agree": 0, "disagree": 0, "too_close_to_tell": 3}}, "all methods": {"on_each_member's_sign": {"agree": 2, "disagree": 0, "too_close_to_tell": 1}, "on_each_pair's_order": {"agree": 0, "disagree": 0, "too_close_to_tell": 3}}, "HSE06-D3(BJ) against r²SCAN+rVV10": {"on_each_member's_sign": {"agree": 3, "disagree": 0}, "on_each_pair's_order": {"agree": 0, "disagree": 0, "too_close_to_tell": 3}, "mean_difference": 0.0433, "mean_absolute_difference_as_percent_of_the_mean_size": 8.4, "mean_absolute_difference_in_changes_between_members_as_percent_of_their_mean_size": null}, "rev-vdW-DF2 against r²SCAN+rVV10": {"on_each_member's_sign": {"agree": 3, "disagree": 0}, "on_each_pair's_order": {"agree": 2, "disagree": 0, "too_close_to_tell": 1}, "mean_difference": 0.0433, "mean_absolute_difference_as_percent_of_the_mean_size": 8.4, "mean_absolute_difference_in_changes_between_members_as_percent_of_their_mean_size": null}, "ωB97M-V against r²SCAN+rVV10": {"on_each_member's_sign": {"agree": 3, "disagree": 0}, "on_each_pair's_order": {"agree": 2, "disagree": 0, "too_close_to_tell": 1}, "mean_difference": 0.0333, "mean_absolute_difference_as_percent_of_the_mean_size": 6.5, "mean_absolute_difference_in_changes_between_members_as_percent_of_their_mean_size": null}, "RPBE against r²SCAN+rVV10": {"on_each_member's_sign": {"agree": 2, "disagree": 0, "too_close_to_tell": 1}, "on_each_pair's_order": {"agree": 2, "disagree": 0, "too_close_to_tell": 1}, "mean_difference": 0.397, "mean_absolute_difference_as_percent_of_the_mean_size": 77.3, "mean_absolute_difference_in_changes_between_members_as_percent_of_their_mean_size": null}, "CCSD(T) on a cluster against r²SCAN+rVV10": {"on_each_member's_sign": {"agree": 2, "disagree": 0}, "on_each_pair's_order": {"agree": 1, "disagree": 0}, "mean_difference": 0.045, "mean_absolute_difference_as_percent_of_the_mean_size": 8.7, "mean_absolute_difference_in_changes_between_members_as_percent_of_their_mean_size": 25.0}}}, {"quantity": "the reaction energy, in eV", "methods_and_checks": [{"for": ["HF", "H₂O"], "about": "Plane-wave PAW DFT on slabs in the DFT code, with no zero-point terms. A learned potential proposed the structures, r²SCAN+rVV10 converged them, and any other method is a single point on those. Where 17 saddles from the same search were set against experiments, mostly for small molecules on silicon and metals, r²SCAN+rVV10's energy from the gas was off by 0.38 eV on average (70% of their mean size), and too low in 16. Against seven measured activation energies of eliminations from silanes, halodisilanes and germanes in the gas, r²SCAN+rVV10 with zero-point terms was off by 0.18 eV on average (8%), and missed our mark on the changes between like reactions (0.28 eV off, or about 100% of their mean size). On those molecules ωB97M-V (7%) and CCSD(T) (5%) met our marks. The highest step of one atom's removal didn't predict the measured activation energies of eight whole etches of Si and SiO₂, and missed our mark. Three of those, all by halogens or their atoms, had a stage for which no path to a stable product was found, and the other five were off by 0.8 eV on average (about 80%). RPBE has no dispersion term, so can put a state that dispersion binds, as it does a large adsorbed molecule, far too high. The methods' agreement is therefore also counted without it. A value “on a cluster” is a hybrid's on the slab, corrected to the named method on a cluster that is cut from it, and so isn't independent of that hybrid's."}, {"for": ["H₂O₂"], "about": "Plane-wave PAW DFT on slabs in the DFT code, with no zero-point terms. A learned potential proposed the structures, r²SCAN+rVV10 converged them, and any other method is a single point on those. Where 17 saddles from the same search were set against experiments, mostly for small molecules on silicon and metals, r²SCAN+rVV10's energy from the gas was off by 0.38 eV on average (70% of their mean size), and too low in 16. Against seven measured activation energies of eliminations from silanes, halodisilanes and germanes in the gas, r²SCAN+rVV10 with zero-point terms was off by 0.18 eV on average (8%), and missed our mark on the changes between like reactions (0.28 eV off, or about 100% of their mean size). On those molecules ωB97M-V (7%) and CCSD(T) (5%) met our marks. The highest step of one atom's removal didn't predict the measured activation energies of eight whole etches of Si and SiO₂, and missed our mark. Three of those, all by halogens or their atoms, had a stage for which no path to a stable product was found, and the other five were off by 0.8 eV on average (about 80%). RPBE has no dispersion term, so can put a state that dispersion binds, as it does a large adsorbed molecule, far too high. The methods' agreement is therefore also counted without it."}], "members": [{"member": "HF", "note": "Its own record lists a doubt.", "r²SCAN+rVV10": -1.59, "CCSD(T) on a cluster": -1.58, "HSE06-D3(BJ)": -1.39, "rev-vdW-DF2": -1.43, "RPBE": -0.93, "ωB97M-V": -1.66}, {"member": "H₂O", "note": "Its own record lists a doubt.", "r²SCAN+rVV10": -1.12, "CCSD(T) on a cluster": -1.16, "HSE06-D3(BJ)": -0.98, "rev-vdW-DF2": -0.99, "RPBE": -0.39, "ωB97M-V": -1.23}, {"member": "H₂O₂", "note": "Its own record lists a doubt. A search for the etchant's first reaction there has a record of its own.", "r²SCAN+rVV10": -5.59, "HSE06-D3(BJ)": -5.41, "rev-vdW-DF2": -5.23, "RPBE": -4.44, "ωB97M-V": -5.68}], "agreement": {"margin": 0.03, "all methods but CCSD(T) on a cluster and RPBE": {"on_each_member's_sign": {"agree": 3, "disagree": 0}, "on_each_pair's_order": {"agree": 3, "disagree": 0}}, "all methods": {"on_each_member's_sign": {"agree": 3, "disagree": 0}, "on_each_pair's_order": {"agree": 3, "disagree": 0}}, "HSE06-D3(BJ) against r²SCAN+rVV10": {"on_each_member's_sign": {"agree": 3, "disagree": 0}, "on_each_pair's_order": {"agree": 3, "disagree": 0}, "mean_difference": 0.173, "mean_absolute_difference_as_percent_of_the_mean_size": 6.3, "mean_absolute_difference_in_changes_between_members_as_percent_of_their_mean_size": 1.3}, "rev-vdW-DF2 against r²SCAN+rVV10": {"on_each_member's_sign": {"agree": 3, "disagree": 0}, "on_each_pair's_order": {"agree": 3, "disagree": 0}, "mean_difference": 0.217, "mean_absolute_difference_as_percent_of_the_mean_size": 7.8, "mean_absolute_difference_in_changes_between_members_as_percent_of_their_mean_size": 5.1}, "ωB97M-V against r²SCAN+rVV10": {"on_each_member's_sign": {"agree": 3, "disagree": 0}, "on_each_pair's_order": {"agree": 3, "disagree": 0}, "mean_difference": -0.09, "mean_absolute_difference_as_percent_of_the_mean_size": 3.3, "mean_absolute_difference_in_changes_between_members_as_percent_of_their_mean_size": 0.9}, "RPBE against r²SCAN+rVV10": {"on_each_member's_sign": {"agree": 3, "disagree": 0}, "on_each_pair's_order": {"agree": 3, "disagree": 0}, "mean_difference": 0.847, "mean_absolute_difference_as_percent_of_the_mean_size": 30.6, "mean_absolute_difference_in_changes_between_members_as_percent_of_their_mean_size": 11.0}, "CCSD(T) on a cluster against r²SCAN+rVV10": {"on_each_member's_sign": {"agree": 2, "disagree": 0}, "on_each_pair's_order": {"agree": 1, "disagree": 0}, "mean_difference": -0.015, "mean_absolute_difference_as_percent_of_the_mean_size": 1.8, "mean_absolute_difference_in_changes_between_members_as_percent_of_their_mean_size": 10.6}}}]}